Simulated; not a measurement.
{"formula": "Ti2S3", "space_group": "R-3", "property": "surface energy and work function", "of": {"face": "(1 1 -2 3)", "termination": "half a plane of Ti, with 3 S at 1.10 Å beneath it as cut"}, "method": {"name": "r²SCAN on a slab", "program": "dft", "known_error": "In our r²SCAN tests, work functions were 0.2 eV too low on average and up to 0.7 (37 faces of 16 crystals), and five elements' mean surface energies within 21% of measurement; compounds' are untested."}, "notes": ["The surface stress is rough: in our test on one face of a metal, it went from 0.8 to 1.9 N/m with the mesh and the thickness.", "The cut leaves half of one plane on each side, and a face that ends in a whole plane can have very different values.", "The cut breaks 13.5 Ti–S (2.45 to 2.47 Å) and 1.5 Ti–Ti (2.88 Å) bonds per nm², for the two new faces together.", "The slab is bare and stoichiometric. A learned potential (PET-OMat) chose its cut and starting positions, from which r²SCAN relaxed it. A reconstruction may have been missed, and no other thickness was tried.", "The remaining notes are on the crystal's structure and ground state.", "The crystal lies 17 meV per atom above another structure of this formula, one built by analogy with a form of Hf₂Se₃, in space group Cc."], "caution": "Some of these results are doubtful; see the notes after them.", "values": {"surface_energy_J_per_m2": 0.56, "work_function_eV": 4.71, "tensile_surface_stress_averaged_over_directions_N_per_m": 0.3, "outer_atoms_move_out_from_slab_middle_A": {"Ti": -1.83}}, "structure": {"cell": {"a": 5.947, "c": 17.326}, "sites": [["Ti", "3a", 0, 0, 0], ["Ti", "3b", 0, 0, 0.5], ["Ti", "6c", 0, 0, 0.1663], ["S", "18f", -0.0005, 0.331, 0.4163]], "relaxed_in": "r²SCAN", "starting_structure": "a calculated one from the Alexandria database", "slab": {"atoms": 80, "thickness_A": 10.6, "surface_cell": {"a": 6.72, "b": 19.97, "gamma": 94.2}}}, "ground_state": {"method": "r²SCAN", "program": "dft", "energy_above_hull_meV_per_atom": 17, "magnetic_order": "none"}, "notes_on_the_results": {"notes": ["Relaxing forms new Ti–S bonds of 2.31 Å in place of severed ones.", "It moves Ti atoms by up to 1.9 Å, so the values are of a face that has rearranged, and may no longer end as it was cut.", "Another cut of this face gives 0.6 J/m², as the mean of its two sides."]}, "run_times": {"this_property": ["The learned potential PET-OMat, first guess at the structure, which DFT may not use (10 atoms): 8 s on 4 vCPUs (Intel Xeon).", "The learned potential PET-OMat, screening and relaxations of candidate slabs, 3 runs (at most 112 atoms): from 39 s (1 face) to 6.4 min (13 faces) on 16 vCPUs (AMD EPYC), summing to 8.4 min.", "r²SCAN relaxation in a fixed cell, 5 runs (cell with vacuum): from 39 s (30 atoms, 49 k-points, 5 steps) to 2.0 min (70 atoms, 21 k-points, 6 steps) on 16 vCPUs (Intel Xeon), summing to 7.4 min.", "r²SCAN single point, 10 runs: from 40 s (30 atoms, 100 k-points, cell with vacuum) to 3.4 min (80 atoms, 27 k-points, cell with vacuum) on 16 vCPUs (Intel Xeon), summing to 17 min.", "Together these used 8.7 vCPU-hours.", "These runs were for 5 cuts of its faces together."]}}